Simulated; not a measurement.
{"formula": "Tl2HgSnTe4", "space_group": "I-42m", "property": "orbital make-up of the electronic states", "method": {"name": "r²SCAN+rVV10, with Löwdin's projections of the states", "program": "our DFT code", "known_error": "In our tests on 61 crystals, our DFT code and VASP agreed within 0.05 eV on a centre and 1 point on a share nine times in ten, but another choice of orbitals often changes a share by 10 to 60% of itself, and typically moves a centre by 0.1 eV, or by 0.3 for an early metal's d and 0.7 for a metal's p."}, "notes": ["Our DFT code projects the states on free atoms' orbitals, made orthogonal by Löwdin's method, and our own script averages over energy, so counts and shares are approximate.", "A shell's centre is the mean energy of the middle 80% of its filled states, over all its element's atoms, and its marks are the means around their 10% and 90% points. Its count includes its share of the bonds, so a formally empty shell has one too.", "Energies are from the valence-band top, and states are counted down to −17 eV. A shell may have gaps between its marks, so its centre is a mean and needn't be a level. Weight in a distant band can pull a mark far out, and the centre too.", "The shares of the highest filled and the lowest empty state are means over any states that are degenerate with them. Those within 0.3 eV can differ, since a flatter band nearby can outweigh that state.", "The rest of the states lies in shells that aren't named, such as most elements' outer s, or in no orbital, as between the atoms. Most metals' empty p shells aren't projected on, so their neighbours' counts and shares take in part of that weight.", "These states are calculated without spin–orbit coupling, which would split Hg 5d, Sn 5p, Te 5p and Tl 6p."], "caution": "The crystal's structure or ground state is in some doubt; see the notes after the results.", "structure": {"cell": {"a": 8.491, "c": 7.223}, "sites": [["Tl", "4c", 0, 0.5, 0], ["Hg", "2a", 0, 0, 0], ["Sn", "2b", 0, 0, 0.5], ["Te", "8i", 0.1819, 0.1819, 0.2606]], "relaxed_in": "r²SCAN+rVV10", "starting_structure": "a measured one from the Crystallography Open Database"}, "values": {"filled_shells": {"Tl 6s": {"electrons_per_atom": 1.9, "centre_eV": -5.0, "lower_mark_eV": -6.7, "upper_mark_eV": -1.4}, "Tl 6p": {"electrons_per_atom": 1.1, "centre_eV": null, "lower_mark_eV": null, "upper_mark_eV": -1.3}, "Hg 5d": {"electrons_per_atom": 10.0, "centre_eV": -6.96, "lower_mark_eV": -7.3, "upper_mark_eV": -6.3}, "Sn 5s": {"electrons_per_atom": 1.4, "centre_eV": -8.05, "lower_mark_eV": -12.1, "upper_mark_eV": -5.5}, "Sn 5p": {"electrons_per_atom": 2.2, "centre_eV": null, "lower_mark_eV": null, "upper_mark_eV": -2.0}, "Te 5s": {"electrons_per_atom": 1.8, "centre_eV": -10.92, "lower_mark_eV": -12.0, "upper_mark_eV": -6.6}, "Te 5p": {"electrons_per_atom": 4.4, "centre_eV": -2.24, "lower_mark_eV": -5.6, "upper_mark_eV": -0.8}}, "shares_within_0.3_eV_of_the_valence_band_top_percent": {"Te 5p": 69, "Tl 6s": 27, "Tl 6p": 2, "Hg 5d": 1, "the rest": 1}, "shares_within_0.3_eV_of_the_conduction_band_bottom_percent": {"Te 5p": 42, "Sn 5s": 18, "Tl 6p": 15, "Te 5s": 4, "Sn 5p": 3, "Tl 6s": 1, "the rest": 17}, "shares_of_the_highest_filled_state_percent": {"Te 5p": 68, "Tl 6s": 29, "Hg 5d": 1, "the rest": 1}, "shares_of_the_lowest_empty_state_percent": {"Te 5p": 36, "Sn 5s": 19, "Tl 6p": 18, "Te 5s": 5, "Sn 5p": 2, "the rest": 19}}, "ground_state": {"method": "r²SCAN+rVV10", "program": "our DFT code", "energy_above_hull_meV_per_atom": 0, "magnetic_order": "none"}, "notes_on_the_results": {"notes": ["Part of Tl 6p lies far down, among the s bands, which pull its lower mark down to −11.5 eV, and can pull its centre too, which comes out at −4.27 eV, so neither is given as a value.", "Part of Sn 5p lies far down, among the s bands, which pull its lower mark down to −11.2 eV, and can pull its centre too, which comes out at −4.64 eV, so neither is given as a value.", "The remaining notes are on the crystal's structure and ground state.", "In r²SCAN+rVV10, a gap as narrow as this crystal's is often half the real one, or less."]}, "run_times": {"this_property": ["Our DFT code, r²SCAN+rVV10 single point with density of states (8 atoms, 6×6×6 k-mesh, 10×10×10 k-mesh for the density of states): 26 s on 16 vCPUs (AMD EPYC)."]}}